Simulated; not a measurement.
{"material": "amorphous SiO₂/largely crystalline HfO₂ with an oxide layer of 75% In and 25% Ge", "family": "dipole layers between amorphous silica and largely crystalline hafnia", "design": {"dopant": "Ge", "codopant": "In", "share": 75}, "added_cations_1e14_per_cm2": {"Ge": 1.81, "In": 5.44}, "method": "Learned potentials made this structure. NEP89 quenched the two films, and PET-MAD relaxed them, and then, with every mass set to 25 u, melted the middle of the stack at 5000 K, held it at 3200 K for 4.5 ps, cooled it to 1400 K in 9 ps and then to 100 K, and relaxed it. r²SCAN at 500 eV (PAW, Γ point, dipole correction) then relaxed it for up to 12 steps, towards 0.12 eV/Å. Atoms tagged 0 stayed where the potentials put them, and those tagged 2 moved as one body. The undoped stacks' and crystalline oxides' values were calculated beforehand in the DFT code, with the same PAW files. A threshold shift is the vacuum step of a blank, which is the same stack with a layer of HfO₂, less this stack's.", "check_against_measurements": "This method missed its check: for six elements, differences between mean shifts were 0.32 V off, where 0.25 was allowed and predicting no change gives 0.44. That supports a large change's direction, and not its size. The other quantities are unchecked. No measured shift was compared for Ge. No measured shift was compared for In.", "limits": "There is no silicon channel, gate metal or fixed charge, and the layer was put at the interface by hand. The potentials have no explicit long-range electrostatics. PET-MAD's energies favour large dipoles more than r²SCAN's do, so it probably exaggerates differences between layers. The slab's free faces can set its gap. The melt's height is fixed by an assumed volume for each oxide, which the added thickness mostly repeats.", "note": "This is one small glass. Its step scatters from glass to glass by 0.6 to 1.2 V, depending on the layer, so only the mean of many is a prediction. A state's shares are as the DFT code divides it among the atoms, and another division would give other shares.", "zero_of_the_shifts": "The blank only adds HfO₂ to HfO₂, which should shift nothing, yet its vacuum step lies 0.26 ± 0.05 V from that of the stack with no layer, for an unknown cause. So the zero of these shifts is unsure by about that much, and those from the blank were mostly more negative than the measured ones. This layer's mean shift is negative from the blank and positive from the stack with no layer, so the calculation doesn't show which way it moves a threshold.", "threshold_shift_of_all_cells_V": {"mean": -0.143, "standard_error": 0.076, "cells": 127, "mean_from_the_stack_with_no_layer": 0.118}, "r2SCAN": {"vacuum_step_hafnia_less_silica_eV": -1.357, "slab_gap_eV": 3.228, "highest_filled_state_shares": {"Si": 0.01, "O": 0.95, "Hf": 0.02, "In": 0.01, "Ge": 0.01}, "lowest_empty_state_shares": {"Si": 0.03, "O": 0.57, "Hf": 0.04, "In": 0.35, "Ge": 0.02}, "threshold_shift_V": -0.725, "largest_force_left_eV_per_angstrom": 0.093, "dopants": {"Ge": {"effective_coordination_number": 3.96, "oxygen_bond_angstrom": 1.747, "share_of_its_oxygens_on_Si": 0.57, "share_of_its_oxygens_on_Hf": 0.29}, "In": {"effective_coordination_number": 4.57, "oxygen_bond_angstrom": 2.117, "share_of_its_oxygens_on_Si": 0.36, "share_of_its_oxygens_on_Hf": 0.59}}, "Si_O_Si_bridges": 42, "oxygens_on_one_Si": 12, "O_O_bonds": 0}, "structure_from_the_learned_potentials": {"cell_angstrom": [10.5, 10.5, 29.0], "elements": "Si Si Si O O Si O Si O O O O O Si O Si O Si O O O Si O O Si O O O O O Si Si Si O Si Si O Si O O O O Si O Si O O O O O Si Si O O O Si Si O O O Si O O Si O O O O O O O O Hf O O O Hf O O O O O O O O O O O Hf Hf O O O O Hf O Hf Hf Hf Hf Hf O O O O Hf O Hf O Hf Hf O O O O Hf O O Hf O Hf Hf Hf O O Hf Hf O Hf Hf O O O O Hf O O O O O O O O O In O O O In O Ge O O O Ge O In O In In O O O In O", "tags": "100000100111101010100010000011111100110000011010001111111110111101101000122212212212222111111221112121211212122211211122211221112212212111221221111111111111111111111", "positions_angstrom": [[4.877, 8.842, 12.297], [4.351, 6.326, 8.928], [2.448, 8.462, 8.079], [2.838, 4.144, 6.239], [7.627, 9.33, 5.381], [5.653, 1.527, 7.828], [5.204, 0.691, 9.136], [7.677, 0.293, 6.076], [6.146, 0.677, 6.509], [2.103, 5.527, 12.178], [9.602, 9.594, 14.32], [3.98, 6.189, 10.505], [3.9, 7.912, 13.273], [7.079, 5.138, 6.182], [8.587, 10.425, 12.05], [1.261, 4.443, 6.489], [1.086, 3.346, 10.389], [0.442, 7.311, 6.43], [4.131, 9.502, 10.98], [1.574, 8.473, 6.696], [0.241, 3.421, 5.688], [9.214, 2.897, 6.004], [8.566, 7.604, 12.686], [8.537, 1.519, 5.345], [8.112, 7.9, 6.011], [5.745, 7.101, 8.77], [7.882, 7.853, 7.632], [10.353, 6.924, 7.881], [9.204, 4.162, 10.043], [0.62, 10.496, 11.517], [0.098, 7.545, 9.417], [9.643, 10.279, 10.795], [7.486, 7.077, 11.625], [0.331, 6.086, 10.146], [7.291, 6.694, 8.621], [4.309, 4.074, 6.918], [4.054, 8.427, 15.874], [8.931, 0.441, 13.582], [3.362, 9.729, 8.427], [4.557, 2.524, 7.23], [8.149, 4.062, 5.62], [8.451, 0.153, 7.494], [8.473, 1.536, 8.362], [9.694, 8.772, 10.101], [3.865, 0.025, 9.734], [7.405, 5.312, 7.773], [1.5, 8.337, 9.371], [3.285, 7.091, 7.993], [7.002, 2.208, 8.432], [9.685, 7.836, 5.577], [4.107, 7.165, 14.772], [8.631, 4.259, 11.577], [7.972, 6.922, 10.061], [7.42, 5.452, 11.881], [7.741, 3.055, 12.146], [1.126, 0.788, 12.871], [2.394, 2.532, 10.893], [9.204, 0.962, 9.737], [2.827, 1.237, 10.029], [4.376, 4.826, 8.352], [3.579, 5.088, 11.653], [6.122, 7.916, 11.765], [4.607, 4.949, 12.864], [0.277, 4.518, 9.6], [0.984, 4.418, 8.109], [5.289, 10.084, 13.254], [1.193, 4.247, 14.574], [9.368, 2.627, 7.602], [10.269, 1.425, 13.498], [7.318, 6.586, 5.447], [1.026, 5.926, 5.851], [5.529, 4.662, 5.992], [1.435, 9.889, 19.491], [3.875, 6.377, 21.832], [6.362, 1.131, 23.592], [3.875, 9.876, 21.834], [6.59, 2.827, 19.451], [6.405, 6.377, 21.635], [1.158, 6.373, 21.656], [5.264, 4.697, 19.983], [6.362, 4.628, 23.589], [3.563, 1.123, 23.652], [5.272, 1.112, 19.961], [8.802, 8.125, 23.655], [1.117, 4.624, 23.612], [6.362, 8.134, 23.585], [9.132, 2.87, 21.84], [7.267, 4.26, 15.116], [4.002, 8.219, 18.148], [1.406, 5.253, 16.285], [5.456, 6.264, 17.823], [10.464, 2.843, 18.447], [8.101, 6.302, 17.953], [6.404, 9.884, 21.631], [2.414, 6.374, 23.235], [5.364, 9.821, 17.961], [1.475, 6.471, 19.55], [9.317, 4.546, 18.352], [10.25, 1.122, 22.135], [9.301, 1.076, 18.32], [7.655, 9.875, 23.22], [2.656, 4.705, 19.85], [1.159, 9.875, 21.654], [5.074, 2.99, 18.02], [2.691, 9.737, 17.824], [2.414, 2.873, 23.235], [5.269, 8.047, 19.878], [10.247, 4.622, 22.138], [7.829, 8.07, 19.707], [7.655, 6.375, 23.222], [2.414, 9.874, 23.236], [9.132, 9.873, 21.838], [0.014, 8.117, 19.884], [2.451, 1.302, 19.346], [6.407, 2.873, 21.632], [1.5, 3.037, 19.6], [2.318, 3.898, 17.443], [8.158, 9.825, 17.992], [7.655, 2.871, 23.221], [3.562, 8.124, 23.651], [4.993, 4.627, 22.116], [4.036, 4.75, 18.326], [6.676, 6.347, 19.542], [1.159, 2.868, 21.653], [3.878, 2.876, 21.836], [9.241, 8.115, 18.207], [6.675, 9.869, 19.493], [2.13, 1.965, 12.398], [4.992, 8.128, 22.114], [4.995, 1.126, 22.115], [10.018, 1.325, 16.372], [1.118, 8.126, 23.612], [8.801, 4.621, 23.653], [9.854, 4.504, 16.387], [10.248, 8.124, 22.137], [0.067, 4.796, 20.006], [10.473, 0.871, 20.009], [8.031, 2.827, 17.782], [1.119, 1.126, 23.612], [8.805, 1.121, 23.654], [7.752, 4.542, 19.725], [9.132, 6.374, 21.843], [3.561, 4.626, 23.65], [0.167, 9.781, 17.853], [1.288, 0.353, 16.175], [2.605, 8.181, 19.77], [0.249, 6.372, 17.878], [7.883, 1.283, 14.445], [8.789, 2.839, 15.55], [1.87, 10.44, 14.084], [9.365, 7.864, 14.227], [5.608, 6.57, 14.776], [3.576, 3.619, 10.929], [9.852, 4.691, 12.545], [0.794, 5.326, 13.296], [8.615, 7.53, 15.771], [7.06, 6.114, 16.088], [2.851, 6.458, 17.915], [3.969, 10.25, 14.75], [4.11, 1.058, 18.054], [2.914, 6.176, 15.223], [7.75, 1.151, 19.7], [0.324, 6.85, 14.157], [6.353, 4.12, 13.295], [3.279, 1.13, 16.096]]}, "structure_after_r2SCAN": {"cell_angstrom": [10.5, 10.5, 29.0], "elements": "Si Si Si O O Si O Si O O O O O Si O Si O Si O O O Si O O Si O O O O O Si Si Si O Si Si O Si O O O O Si O Si O O O O O Si Si O O O Si Si O O O Si O O Si O O O O O O O O Hf O O O Hf O O O O O O O O O O O Hf Hf O O O O Hf O Hf Hf Hf Hf Hf O O O O Hf O Hf O Hf Hf O O O O Hf O O Hf O Hf Hf Hf O O Hf Hf O Hf Hf O O O O Hf O O O O O O O O O In O O O In O Ge O O O Ge O In O In In O O O In O", "tags": "100000100111101010100010000011111100110000011010001111111110111101101000122212212212222111111221112121211212122211211122211221112212212111221221111111111111111111111", "positions_angstrom": [[4.934, 8.811, 12.173], [4.351, 6.326, 8.928], [2.448, 8.462, 8.079], [2.838, 4.144, 6.239], [7.627, 9.33, 5.381], [5.653, 1.527, 7.828], [5.222, 0.691, 9.134], [7.677, 0.293, 6.076], [6.146, 0.677, 6.509], [2.035, 5.519, 12.009], [9.722, 9.546, 14.196], [3.999, 6.204, 10.5], [3.936, 7.845, 13.067], [7.079, 5.138, 6.182], [8.623, 10.344, 11.969], [1.261, 4.443, 6.489], [1.01, 3.299, 10.371], [0.442, 7.311, 6.43], [4.137, 9.527, 10.934], [1.574, 8.473, 6.696], [0.241, 3.421, 5.688], [9.214, 2.897, 6.004], [8.622, 7.526, 12.608], [8.537, 1.519, 5.345], [8.112, 7.9, 6.011], [5.745, 7.101, 8.77], [7.882, 7.853, 7.632], [10.353, 6.924, 7.881], [9.155, 4.134, 9.979], [0.665, 10.451, 11.381], [0.103, 7.518, 9.404], [9.668, 10.251, 10.711], [7.513, 7.036, 11.565], [0.279, 6.056, 10.133], [7.291, 6.694, 8.621], [4.309, 4.074, 6.918], [4.148, 8.318, 15.636], [8.998, 0.378, 13.476], [3.362, 9.729, 8.427], [4.557, 2.524, 7.23], [8.149, 4.062, 5.62], [8.451, 0.153, 7.494], [8.473, 1.536, 8.362], [9.687, 8.755, 10.022], [3.867, 0.046, 9.702], [7.405, 5.312, 7.773], [1.514, 8.294, 9.379], [3.285, 7.091, 7.993], [7.002, 2.208, 8.432], [9.685, 7.836, 5.577], [4.183, 7.068, 14.525], [8.557, 4.209, 11.5], [8.035, 6.871, 10.024], [7.362, 5.418, 11.814], [7.657, 3.007, 12.041], [1.186, 0.731, 12.726], [2.369, 2.524, 10.796], [9.224, 0.974, 9.715], [2.806, 1.249, 9.914], [4.376, 4.826, 8.352], [3.524, 5.061, 11.563], [6.184, 7.918, 11.628], [4.474, 4.831, 12.819], [0.235, 4.492, 9.573], [0.984, 4.418, 8.109], [5.405, 9.996, 13.162], [1.265, 4.145, 14.357], [9.368, 2.627, 7.602], [10.323, 1.373, 13.343], [7.318, 6.586, 5.447], [1.026, 5.926, 5.851], [5.529, 4.662, 5.992], [1.474, 9.828, 19.179], [3.95, 6.331, 21.507], [6.438, 1.084, 23.266], [3.95, 9.83, 21.509], [6.662, 2.788, 19.132], [6.48, 6.331, 21.309], [1.233, 6.327, 21.33], [5.337, 4.664, 19.657], [6.437, 4.582, 23.263], [3.638, 1.077, 23.327], [5.329, 1.078, 19.634], [8.877, 8.079, 23.329], [1.192, 4.577, 23.286], [6.437, 8.087, 23.259], [9.207, 2.824, 21.515], [7.294, 4.212, 14.94], [4.055, 8.17, 17.842], [1.47, 5.207, 16.039], [5.521, 6.225, 17.507], [10.493, 2.791, 18.212], [8.162, 6.234, 17.692], [6.479, 9.838, 21.305], [2.489, 6.328, 22.91], [5.4, 9.786, 17.652], [1.544, 6.435, 19.246], [9.376, 4.495, 18.08], [10.325, 1.076, 21.81], [9.35, 1.021, 18.021], [7.73, 9.829, 22.894], [2.753, 4.677, 19.571], [1.234, 9.829, 21.329], [5.133, 2.963, 17.702], [2.718, 9.683, 17.484], [2.489, 2.826, 22.909], [5.338, 7.996, 19.556], [10.322, 4.576, 21.812], [7.89, 8.03, 19.389], [7.73, 6.328, 22.896], [2.489, 9.828, 22.91], [9.206, 9.827, 21.513], [0.082, 8.07, 19.569], [2.487, 1.249, 19.035], [6.482, 2.827, 21.307], [1.59, 3.02, 19.266], [2.342, 3.836, 17.219], [8.195, 9.787, 17.678], [7.73, 2.825, 22.896], [3.637, 8.078, 23.326], [5.068, 4.58, 21.79], [4.107, 4.712, 18.026], [6.742, 6.306, 19.245], [1.234, 2.822, 21.327], [3.953, 2.829, 21.511], [9.287, 8.072, 17.88], [6.733, 9.824, 19.167], [2.189, 1.923, 12.296], [5.067, 8.082, 21.788], [5.07, 1.08, 21.79], [10.12, 1.327, 16.122], [1.193, 8.079, 23.287], [8.876, 4.575, 23.327], [9.907, 4.473, 16.11], [10.323, 8.078, 21.812], [0.158, 4.772, 19.688], [10.51, 0.769, 19.687], [8.084, 2.787, 17.489], [1.194, 1.08, 23.287], [8.88, 1.075, 23.328], [7.824, 4.49, 19.448], [9.207, 6.328, 21.517], [3.636, 4.58, 23.325], [0.204, 9.706, 17.528], [1.356, 0.297, 15.936], [2.676, 8.148, 19.46], [0.313, 6.331, 17.572], [7.935, 1.198, 14.327], [8.861, 2.819, 15.288], [1.942, 10.34, 13.89], [9.454, 7.827, 14.111], [5.697, 6.495, 14.479], [3.525, 3.634, 10.77], [9.763, 4.629, 12.502], [0.762, 5.241, 13.139], [8.659, 7.536, 15.635], [7.106, 6.077, 15.854], [2.909, 6.404, 17.62], [4.049, 10.182, 14.606], [4.165, 1.037, 17.77], [3.007, 6.078, 14.995], [7.799, 1.11, 19.394], [0.371, 6.756, 14.065], [6.269, 4.095, 13.188], [3.35, 1.141, 15.831]]}, "run_times": ["melt and quench of 2 cells with the learned potential PET-MAD, 64 runs (165 atoms): 2,403 to 6,592 s each on 4 vCPUs (AMD EPYC, Intel Xeon).", "r²SCAN relaxation, 128 runs (165 atoms): 144 to 1,420 s each on 16 vCPUs (AMD EPYC, Intel Xeon).", "HSE06 single point, 4 runs (165 atoms): 436 to 690 s each on 16 vCPUs (AMD EPYC, Intel Xeon)."]}